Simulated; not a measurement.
{"formula": "ZnMn2O4", "space_group": "I4_1/amd", "property": "the optical frequencies, with the atoms that move in each", "method": {"name": "lattice dynamics at Γ, starting from the crystal as relaxed in r²SCAN+rVV10", "program": "our DFT code", "run_in": "r²SCAN+rVV10", "as_run": ["Our DFT code calculated the vibrations at Γ from displacements in r²SCAN+rVV10, for the relaxed crystal, in its magnetic order and averaged over that order's domains."], "in_general": "The harmonic frequencies at the zone centre of the primitive cell are calculated in the ground state's own method and magnetic order, for a metal or an insulator. They leave out the longitudinal shift, anharmonicity and the rest of the zone, so they can't show that a crystal is stable. Against 15 or more crystals' measurements, r²SCAN's and HSE06's highest frequency was typically 2 or 3% off, more if soft. Our DFT code gives the force constants, or VASP the forces on displaced atoms, from which our own scripts take them. The scripts impose the crystal's symmetry and the acoustic sum rule, and find the modes."}, "notes": ["Our DFT code calculated the vibrations at Γ from displacements in r²SCAN+rVV10, for the relaxed crystal, in its magnetic order and averaged over that order's domains."], "structure": {"origin_choice": 2, "cell": {"a": 5.687, "c": 9.21}, "sites": [["Zn", "4a", 0, 0.75, 0.125], ["Mn", "8d", 0, 0, 0.5], ["O", "16h", 0, 0.0237, 0.2548]], "relaxed_in": "r²SCAN+rVV10", "starting_structure": "a measured one from the Crystallography Open Database"}, "values": {"lowest_optical_vibration_at_Γ_in_cm⁻¹": 125, "highest_vibration_at_Γ_without_the_longitudinal_shift_in_cm⁻¹": 681}, "notes_on_the_results": {"notes": ["Optical vibrations at Γ in cm⁻¹, each with the element that has the largest share of its kinetic energy: 125 (×2, 69% Mn), 160 (×2, 61% Mn), 169 (85% Zn), 169 (×2, 91% Zn), 176 (55% Zn), 211 (98% Mn), 221 (82% Mn), 253 (×2, 44% Mn), 273 (90% Mn), 286 (72% O), 299 (×2, 95% O), 316 (100% O), 364 (86% O), 368 (×2, 68% O), 381 (69% Mn), 381 (100% O), 381 (53% Mn), 396 (100% O), 452 (64% O), 477 (82% O), 493 (×2, 96% O), 504 (×2, 67% O), 531 (90% O), 589 (×2, 100% O), 609 (80% O), 619 (×2, 72% O), 636 (98% O), 668 (87% O), 681 (100% O). In a polar crystal these are the transverse frequencies.", "Each element's frequency in cm⁻¹, if one of its atoms moved in every primitive cell, all in step, with the other atoms held, as a root mean square over sites and directions: Zn 204, Mn 312 and O 469. The root mean square of all the frequencies at Γ, with the three acoustic ones as zero, is 400 cm⁻¹."]}, "run_times": {"this_calculation": ["Our DFT code, r²SCAN+rVV10 finite-difference Γ-point phonons with their ground state (14 atoms, 144 k-points, spin-polarised): 11 min on 16 vCPUs (AMD EPYC)."]}}